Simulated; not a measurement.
{"formula": "C8H12B2N4O5", "space_group": "P2_12_12", "property": "relaxed structure and formation energy", "method": {"name": "r²SCAN+rVV10", "program": "dft", "known_error": "On molecular and organic crystals with hydrogen in our tests, none with a Hubbard U, it put 14 formation energies 0.1 eV per atom below their measured enthalpies, and made volumes 5% too small, on average. Its competing phases and elements may have used any of our builds. Put on one zero, their energies agreed within 0.13 meV per atom in nine of ten, but about one magnetic run in fifty ended in another state."}, "notes": ["The hull is built from a list of measured and predicted phases of these elements, in the same method. Most of those were relaxed by a learned potential and then loosely by DFT, which in a few left the potential's cell as it was.", "The formation energy leaves out zero-point energy, which matters with so much hydrogen.", "The cohesive energy is relative to free atoms, and not to free molecules.", "An organic compound can lie far above the hull and still keep, since its bonds change only over high barriers.", "The groups are judged by their atoms' distances, and leave out bonds to metals.", "A label such as C1 counts that element's sites, in the structure's order.", "The formation energy is relative to graphite, H₂ molecules, α-rhombohedral B, O₂ molecules and N₂ molecules.", "In a crystal of molecules, the gap in r²SCAN+rVV10 was typically 35 to 45% narrower than by G₀W₀ in our tests."], "caution": "Some of these results are doubtful; see the notes after them.", "values": {"formation_energy_eV_per_atom": -0.558, "energy_above_hull_meV_per_atom": 228, "cohesive_energy_eV_per_atom": 4.94, "band_gap_eV": 3.61, "gap_is_direct": false, "least_direct_gap_eV": 3.68, "density_g_per_cm3": 1.61, "volume_Å3_per_atom": 8.83, "magnetic_order": "none", "covalent_groups_of_non_metals_per_formula_unit": {"C4H5BN2O2": 2, "H2O": 1}, "dimensions_of_bonding": 0, "is_polar": false, "nearest_neighbours_Å": {"H–O": 0.98, "C–H": 1.08, "C–N": 1.33, "B–O": 1.35, "C–C": 1.39}, "neighbours": {"C1": "2 C at 1.39 and 1.40 Å (114° apart) and 1 B at 1.58 Å", "C2 and C3": "1 H at 1.08 to 1.09 Å, 1 N at 1.34 Å and 1 C at 1.39 to 1.40 Å (N–C–C 123°)", "C4": "1 H at 1.08 Å and 2 N at 1.33 Å (N–C–N 125°)", "H1, H2 and H4": "1 C at 1.08 to 1.09 Å", "H3 and H6": "1 O at 0.98 to 0.99 Å, facing 1 N at 1.82 to 1.84 Å (O–H···N 156 to 167°)", "H5": "1 O at 0.99 Å, facing 1 O at 1.72 Å (O–H···O 168°)", "B": "2 O at 1.35 and 1.36 Å (121° apart) and 1 C at 1.58 Å", "O1": "2 H at 0.99 Å (108° apart)", "O2 and O3": "1 H at 0.98 to 0.99 Å and 1 B at 1.35 to 1.36 Å", "N1 and N2": "2 C at 1.33 to 1.34 Å (117° apart)"}, "lowest_mixture_of_other_formulas": [{"formula": "NH4CH2O2N", "space_group": "Ibam", "share_of_atoms": 0.296, "formation_energy_eV_per_atom": -0.731, "structure_is_from": "the Materials Project"}, {"formula": "NH4B3O5", "space_group": "C2/c", "share_of_atoms": 0.28, "formation_energy_eV_per_atom": -1.793, "structure_is_from": "the Materials Project"}, {"formula": "C", "share_of_atoms": 0.226}, {"formula": "NH3", "space_group": "P2_13", "share_of_atoms": 0.172, "formation_energy_eV_per_atom": -0.365, "structure_is_from": "the Materials Project"}, {"formula": "C3H6N6", "space_group": "P2_1/c", "share_of_atoms": 0.027, "formation_energy_eV_per_atom": -0.23}], "energy_above_that_mixture_meV_per_atom": 228}, "measured": ["The calculation began from the structure of COD 7150341 (doi:10.1039/b314624n).", "Measured: volume 9.44 Å³/atom (120 K, diffraction)."], "structure": {"cell": {"a": 7.607, "b": 20.388, "c": 3.528}, "sites": [["C", "4c", 0.0342, 0.3655, 0.2247], ["C", "4c", 0.1099, 0.3041, 0.1735], ["C", "4c", 0.1455, 0.412, 0.389], ["C", "4c", 0.1284, 0.8393, 0.5892], ["H", "4c", -0.0078, 0.8295, 0.5187], ["H", "4c", 0.0356, 0.2637, 0.0518], ["H", "4c", 0.0571, 0.967, 0.3131], ["H", "4c", 0.1004, 0.4615, 0.445], ["H", "4c", 0.1749, 0.0404, -0.0545], ["H", "4c", 0.2137, 0.7032, 0.8471], ["B", "4c", 0.1583, 0.6163, 1.094], ["O", "2a", 0, 0, 0.1491], ["O", "4c", 0.2123, 0.5546, 0.168], ["O", "4c", 0.2376, 0.1596, 0.0969], ["N", "4c", 0.1872, 0.8996, 0.521], ["N", "4c", 0.2234, 0.7903, 0.734]], "relaxed_in": "r²SCAN+rVV10", "before_relaxation": {"source": "a measured one from the Crystallography Open Database", "space_group": "P2_12_12", "cell": {"a": 7.647, "b": 21.062, "c": 3.634}, "sites": [["C", "4c", 0.0291, 0.3658, 0.1352], ["C", "4c", 0.0985, 0.3049, 0.135], ["C", "4c", 0.1423, 0.4127, 0.2663], ["C", "4c", 0.1419, 0.8404, 0.636], ["H", "4c", 0.022, 0.8316, 0.551], ["H", "4c", 0.028, 0.2697, 0.057], ["H", "4c", 0.049, 0.9707, 0.39], ["H", "4c", 0.105, 0.4568, 0.273], ["H", "4c", 0.197, 0.0456, 0.058], ["H", "4c", 0.229, 0.697, 0.799], ["B", "4c", 0.1608, 0.617, 0.9938], ["O", "2a", 0, 0, 0.2685], ["O", "4c", 0.2095, 0.5559, 0.0385], ["O", "4c", 0.2323, 0.1598, 0.1738], ["N", "4c", 0.1939, 0.901, 0.6207], ["N", "4c", 0.2382, 0.7912, 0.7509]]}}, "notes_on_the_results": {"notes": ["DFT reaches this structure both by itself and after a learned potential has taken the relaxation's first steps. No distortion of lower symmetry was looked for, except any that an order of spins or orbitals brings, so the crystal may be unstable against one.", "The crystal's relaxation moved far from the starting structure.", "Its volume ends 7% smaller than in the measured structure from which it began. The calculation leaves out thermal and zero-point expansion.", "The strongest bonds, judged by their lengths, form separate C₄H₅BO₂N₂ and H₂O groups, and the shortest contact between those is H–O at 1.72 Å. Between atoms other than H it is O–O at 2.70 Å.", "No moments survive from a start with parallel spins.", "The band gap is indirect, from Γ to the zone-boundary point k = (0, 0, 0.5). The least direct gap lies at the zone-boundary point k = (0, 0, 0.5). Here k is in the reciprocal axes of the conventional cell."]}, "run_times": {"relaxation_and_ground_state": ["The learned potential PET-MAD, first guess at the structure, which DFT may not use (62 atoms): 23 s on 4 vCPUs (Intel Xeon).", "r²SCAN+rVV10 single point, 2 runs (62 atoms, spin-polarised): 22 s (18 k-points) and 33 s (20 k-points) on 16 vCPUs (Intel Xeon).", "r²SCAN+rVV10 relaxation, 4 runs (62 atoms): from 14 s (18 k-points, 3 steps) to 48 s (18 k-points, 12 steps) on 16 vCPUs (Intel Xeon), summing to 2.1 min.", "r²SCAN+rVV10 single point with band energies, 2 runs (62 atoms, 20 k-points): 25 s (bands at 13 k-points) and 34 s (bands at 64 k-points) on 16 vCPUs (Intel Xeon).", "Together these used 66 vCPU-minutes."]}}